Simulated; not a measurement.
{"formula": "CuRh2S4", "space_group": "Fd-3m", "property": "relaxed structure and ground state", "method": {"name": "SCAN", "program": "VASP 6.6.1", "in_general": "The crystal is relaxed with density functional theory in VASP, a plane-wave PAW code, using SCAN, a meta-GGA functional, with spin. DFT starts from a learned potential's guess (PET-MAD or PET-OMat) where that lies near the starting structure, and from the starting structure too where the guess goes far. A few collinear magnetic orders are tried wherever a moment survives, and the relaxation keeps the starting symmetry unless such an order lowers it. All this is at 0 K, for perfectly ordered crystals, without zero-point energy, spin–orbit coupling, a Hubbard U or long-range dispersion forces. VASP gives the energies, forces and stresses, and our own optimiser moves the atoms and the cell, with the stress corrected for the finite cutoff."}, "values": {"volume_Å3_per_atom": 16.74, "density_g_per_cm3": 5.63, "formation_energy_eV_per_atom": -0.593, "band_gap_eV": 0.0, "magnetic_order": "none"}, "structure": {"origin_choice": 2, "cell": {"a": 9.787}, "sites": [["Cu", "8a", 0.125, 0.125, 0.125], ["Rh", "16d", 0.5, 0.5, 0.5], ["S", "32e", 0.2589, 0.2589, 0.2589]], "relaxed_in": "SCAN", "starting_structure": "a measured one from the Crystallography Open Database", "before_relaxation": {"space_group": "Fd-3m", "origin_choice": 2, "cell": {"a": 9.791}, "sites": [["Cu", "8a", 0.125, 0.125, 0.125], ["Rh", "16d", 0.5, 0.5, 0.5], ["S", "32e", 0.259, 0.259, 0.259]]}}, "measured": ["Measured at an unlisted temperature: a = 9.791 Å (Riedel et al., Journal of Solid State Chemistry, 1981; COD 9012150). The relaxed volume is 0.1% smaller. In the measured cell, the relaxed fractional coordinates put every atom within 0.01 Å of its measured place."], "notes_on_the_results": {"notes": ["Relaxed CuRh₂S₄: space group Fd-3m, 14 atoms in the primitive cell, 16.74 Å³ per atom, 5.63 g/cm³", "Neighbours: Cu has 4 S at 2.27 Å [CuS₄ tetrahedron]. Rh has 6 S at 2.36 Å [RhS₆ octahedron, angles 86 to 94°]. S has 1 Cu at 2.27 Å and 3 Rh at 2.36 Å. The shortest Rh–Rh distance is 3.46 Å.", "Formation energy: −0.593 eV per atom, from fcc Cu (space group Fm-3m), fcc Rh (space group Fm-3m) and orthorhombic S₈ (space group Fddd).", "Magnetism: no moments. No lower state came from starting with parallel or opposed spins.", "Band gap (SCAN): none, so it is a metal. The density of states at the Fermi level, averaged over about 0.1 eV, is 0.77 per eV per atom."]}, "run_times": {"this_calculation": ["VASP, SCAN single point, 5 runs (14 atoms): from 3.6 min (5×5×5 k-mesh, light settings) to 7.8 min (5×5×5 k-mesh, spin-polarised, light settings) on 4 vCPUs (AMD EPYC), summing to 26 min.", "VASP, SCAN single point, 3 runs (spin-polarised, light settings): from 6.9 min (14 atoms, 5×5×5 k-mesh) to 14 min (28 atoms, 64 k-points) on 16 vCPUs, summing to 33 min.", "The learned potential PET-OMat, finite-difference Hessian to precondition DFT's relaxation (14 atoms): 9 s on 4 vCPUs (AMD EPYC).", "VASP, SCAN relaxation (14 atoms, 5×5×5 k-mesh, 3 steps): 7.6 min on 16 vCPUs (Intel Xeon).", "VASP, SCAN single point with band energies (14 atoms, 6×6×6 k-mesh, bands at 29 k-points): 4.8 min on 16 vCPUs (AMD EPYC).", "Together these used 14 vCPU-hours."]}}